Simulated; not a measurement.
{"formula": "Ca7RuN6", "space_group": "Pbcn", "property": "orbital make-up of the electronic states", "method": {"name": "r²SCAN, with Löwdin's projections of the states", "program": "our DFT code", "known_error": "In our tests on 61 crystals, our DFT code and VASP agreed within 0.05 eV on a centre and 1 point on a share nine times in ten, but another choice of orbitals often changes a share by 10 to 60% of itself, and typically moves a centre by 0.1 eV, or by 0.3 for an early metal's d and 0.7 for a metal's p."}, "notes": ["Our DFT code projects the states on free atoms' orbitals, made orthogonal by Löwdin's method, and our own script averages over energy, so counts and shares are approximate.", "A shell's centre is the mean energy of the middle 80% of its filled states, over all its element's atoms, and its marks are the means around their 10% and 90% points. Its count includes its share of the bonds, so a formally empty shell has one too.", "What a shell has below the lowest energy that is counted, as in the 2s bands of N, O and F, is left out, so its count can be short.", "Energies are from the valence-band top, and states are counted down to −12 eV. A shell may have gaps between its marks, so its centre is a mean and needn't be a level. Weight in a distant band can pull a mark far out, and the centre too.", "The shares of the highest filled and the lowest empty state are means over any states that are degenerate with them. Those within 0.3 eV can differ, since a flatter band nearby can outweigh that state.", "The rest of the states lies in shells that aren't named, such as most elements' outer s, or in no orbital, as between the atoms. Most metals' empty p shells aren't projected on, so their neighbours' counts and shares take in part of that weight.", "The empty d shell of Ca is projected on for the shares, and not for the counts.", "The d shell of Ca is wide enough to take in part of the neighbours' states, so its weight in the filled states can be too high."], "caution": "The crystal's structure or ground state is in some doubt; see the notes after the results.", "structure": {"cell": {"a": 10.9, "b": 6.195, "c": 13.232}, "sites": [["Ca", "4c", 0, 0.0639, 0.25], ["Ca", "8d", 0.0379, 0.2282, 0.5209], ["Ca", "8d", 0.2061, 0.398, 0.1119], ["Ca", "8d", 0.2253, 0.3661, 0.8709], ["Ru", "4c", 0, 0.5748, 0.25], ["N", "8d", 0.0376, 0.3966, 0.3638], ["N", "8d", 0.134, 0.2416, 0.7042], ["N", "8d", 0.1673, 0.0958, 0.9895]], "relaxed_in": "r²SCAN", "starting_structure": "a calculated one from the Materials Project"}, "values": {"filled_shells": {"Ru 4d": {"electrons_per_atom": 6.3, "centre_eV": -4.23, "lower_mark_eV": -5.6, "upper_mark_eV": -0.3}, "N 2p": {"electrons_per_atom": 4.6, "centre_eV": -3.15, "lower_mark_eV": -5.3, "upper_mark_eV": -1.6}}, "shares_within_0.3_eV_of_the_valence_band_top_percent": {"Ru 4d": 41, "N 2p": 36, "Ca 3d": 18, "the rest": 6}, "shares_within_0.3_eV_of_the_conduction_band_bottom_percent": {"Ca 3d": 38, "Ru 4d": 26, "N 2p": 22, "the rest": 13}, "shares_of_the_highest_filled_state_percent": {"N 2p": 45, "Ru 4d": 37, "Ca 3d": 14, "the rest": 4}, "shares_of_the_lowest_empty_state_percent": {"Ca 3d": 42, "Ru 4d": 23, "N 2p": 20, "the rest": 15}}, "ground_state": {"method": "r²SCAN", "program": "our DFT code", "energy_above_hull_meV_per_atom": 100, "magnetic_order": "none"}, "notes_on_the_results": {"notes": ["The remaining notes are on the crystal's structure and ground state.", "In r²SCAN, a gap as narrow as this crystal's is often half the real one, or less."]}, "run_times": {"this_property": ["Our DFT code, r²SCAN single point with density of states, 2 runs (56 atoms, 45 k-points, 225-point k-mesh for the density of states): 4.6 to 5.6 min each on 16 vCPUs (Intel Xeon).", "Of these, the runs added for the analysis of the shells (methods run: r²SCAN) used 73 vCPU-minutes.", "Of these, the runs added for the analysis of the band edges (methods run: r²SCAN) used 90 vCPU-minutes.", "A calculation may also rest on runs that weren't added for it."]}}